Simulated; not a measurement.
{"formula": "Cs3HgZn2F9", "space_group": "P-3m1", "property": "band gap", "method": {"name": "HSE06, without phonons or spin–orbit coupling, but for the values that name the coupling", "program": "dft"}, "notes": ["HSE06's band edges were sought on its k-mesh, at points where the ground state's bands lie at or near their edges, and where its own levels pointed to a narrower gap. So a place that symmetry doesn't fix is usually taken from those bands, and is only rough.", "The change that spin–orbit coupling makes to the gap is from HSE06 made self-consistent with it.", "Coordinates of k are in the reciprocal axes of the conventional cell."], "structure": {"cell": {"a": 6.107, "c": 7.513}, "sites": [["Cs", "1a", 0, 0, 0], ["Cs", "2d", "1/3", "2/3", 0.3349], ["Hg", "1b", 0, 0, 0.5], ["Zn", "2d", "1/3", "2/3", 0.8474], ["F", "3e", 0.5, 0, 0], ["F", "6i", 0.1776, 0.8224, 0.6839]], "relaxed_in": "r²SCAN", "starting_structure": "a calculated one from the Alexandria database"}, "values": {"band_gap_eV": 4.2, "gap_type": "indirect", "valence_top_at": "A", "conduction_bottom_at": "Γ", "least_direct_gap_eV": 4.53, "least_direct_gap_at": "near k = (0.06, 0, 0.15)", "band_gap_with_spin_orbit_eV": 4.14, "least_direct_gap_with_spin_orbit_eV": 4.48}, "ground_state": {"method": "r²SCAN", "program": "dft", "energy_above_hull_meV_per_atom": 13, "band_gap_eV": 2.72, "band_gap_with_spin_orbit_eV": 2.68, "magnetic_order": "none"}, "notes_on_the_results": {"on_the_method": {"known_error": "In our tests on ten ionic halides to which it gave 4 to 6 eV, HSE06 was 1.1 to 2.6 eV narrower than the measured band gap."}}, "run_times": {"this_property": ["HSE06 single point with band energies, 2 runs (15 atoms): 11 s (18 k-points, bands at 1 k-point) and 36 s (36 k-points, bands at 3 k-points) on 16 vCPUs (Intel Xeon).", "HSE06+SOC single point with band energies (15 atoms, 18 k-points, bands at 1 k-point): 47 s on 16 vCPUs (AMD EPYC).", "Together these used 25 vCPU-minutes."]}}